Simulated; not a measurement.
{"formula": "LaFeNi3Cu", "space_group": "P-6m2", "property": "electric field gradients and quadrupole couplings", "method": {"name": "r²SCAN", "program": "our DFT code", "known_error": "In our tests on 74 crystals, none a known magnet or with a U, 83 quadrupole couplings lay typically 10% from the measured ones, but small ones can be far off, and in four salts with nearly degenerate d orbitals Fe's Mössbauer splittings were mostly 1.6 to 3 times too large."}, "notes": ["The gradients are for atoms at rest. Vzz is the tensor's principal value of largest size. A coupling is the size of eQVzz/h, for the isotope's tabulated quadrupole moment Q (Stone, IAEA, INDC(NDS)-0833, 2021).", "The gradient at Ni is less sure than the known error says. In our repeats of gradients over 0.3 × 10²¹ V/m² that passed our other checks, our DFT code's and VASP's sizes differed by over a quarter at 17 of 48 sites of Ni and 12 of 44 of Ir, against 4% of all others.", "The gradients are those of the magnetic state, whose order, uneven filling of the orbitals or slight distortion can give a site a gradient or an asymmetry that the structure's symmetry forbids. Where it makes a site's atoms differ, the largest is given. An NQR line leaves out the hyperfine field of that order, which would split it.", "The remaining notes are on the crystal's structure and ground state.", "r²SCAN puts the magnetic metals Cr, Fe and Co too low in energy beside many of their compounds, so one that has been made can seem unstable, most of all where that element is among its competing phases.", "r²SCAN can give a metal moments that are too large, or that the real one lacks, and can choose the wrong order."], "caution": "Some of these results are doubtful; see the notes after them.", "structure": {"cell": {"a": 5.113, "c": 3.887}, "sites": [["La", "1a", 0, 0, 0], ["Fe", "1c", "1/3", "2/3", 0], ["Ni", "3k", 0.4997, 0.5003, 0.5], ["Cu", "1e", "2/3", "1/3", 0]], "relaxed_in": "r²SCAN", "starting_structure": "a calculated one from the Materials Project"}, "values": {"sites": {"La": {"Vzz_1e21_V_per_m2": 6.71, "asymmetry": 0.0, "isotope": "139La", "quadrupole_coupling_size_MHz": 33.4, "highest_NQR_line_MHz": 7.16}, "Fe": {"Vzz_1e21_V_per_m2": -8.53, "asymmetry": 0.0}, "Ni": {"Vzz_1e21_V_per_m2": -2.41, "asymmetry": 0.35, "isotope": "61Ni", "quadrupole_coupling_size_MHz": 9.46, "highest_NQR_line_MHz": 4.82}, "Cu": {"Vzz_1e21_V_per_m2": -4.54, "asymmetry": 0.0, "Vzz_axis": "along c", "isotope": "63Cu", "quadrupole_coupling_size_MHz": 24.1, "highest_NQR_line_MHz": 12.1}}}, "ground_state": {"method": "r²SCAN", "program": "our DFT code", "energy_above_hull_meV_per_atom": 53, "magnetic_order": "ferromagnetic"}, "notes_on_the_results": {"notes": ["By Löwdin's projections, Cu's d orbitals hold 9.70 electrons, and dxy + dx²−y² − (dxz + dyz)/2 − dz² is +0.02, with z along the axis of Vzz. These counts move charge from anions to cations, so they compare only between sites with like neighbours, and to about 0.03 electron. A positive imbalance makes Vzz more positive, but uneven p orbitals, which aren't counted, often outweigh it.", "At La, Fe and Ni, a coarser mesh of k-points may change the gradient by up to a quarter, or by 0.04 × 10²¹ V/m² where it is small."]}, "run_times": {"this_property": ["Our DFT code, r²SCAN single point with electric field gradients, 2 runs (6 atoms, spin-polarised): 56 s (2,704 k-points) and 87 s (5,376 k-points) on 16 vCPUs (AMD EPYC).", "Our DFT code, r²SCAN single point (6 atoms, 1,300 k-points, spin-polarised): 2.0 min on 4 vCPUs (AMD EPYC).", "Together these used 46 vCPU-minutes."]}}